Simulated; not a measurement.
{"formula": "Mn2Co", "space_group": "C2/m", "property": "magnetic ground state among collinear orders", "method": {"name": "r²SCAN", "program": "dft", "known_error": "On metals of V to Ni other than oxides and halides in our tests, it told rightly whether a magnet has a net moment or is an antiferromagnet in 82 of 96, made strong magnets' net moments 14% too large on average, and gave moments to 13 of 22 that have no magnetic order. Its competing phases and elements may have used any of our builds. Put on one zero, their energies agreed within 0.13 meV per atom in nine of ten, but about one magnetic run in fifty ended in another state."}, "notes": ["The moments are spins alone, and a site's is that within a sphere whose radius is about 0.4 of its atom's shortest bond.", "A label such as Mn2 counts that element's sites, in the structure's order.", "r²SCAN puts the magnetic metals Cr, Fe and Co too low in energy beside many of their compounds, so one that has been made can seem unstable, most of all where that element is among its competing phases.", "Plain r²SCAN's moments in the antiferromagnetic metals that we tested were about right where the measured ones are large, but 1 to 2 μB too high where those are about 2 μB or less. Plain r²SCAN also gives moments, small or large, to many metals that have no magnetic order.", "r²SCAN's large moments on Mn made several metals' volumes over 5% too large in our tests."], "caution": "Some of these results are doubtful; see the notes after them.", "structure": {"cell": {"a": 8.605, "b": 4.186, "c": 5.088, "beta": 124.72}, "sites": [["Mn", "4i", 0.0032, 0, 0.2533], ["Mn", "4i", 0.3322, 0, 0.2583], ["Co", "4i", 0.3352, 0, 0.753]], "relaxed_in": "r²SCAN", "starting_structure": "a calculated one from the Alexandria database"}, "values": {"magnetic_order": "antiferromagnetic", "kind_of_order_is_decided_in_this_method": true, "net_moment_μB_per_formula_unit": 0.0, "site_moments_μB": {"Mn2": [3.39, -3.39], "Mn1": [3.37, -3.37], "Co": [1.68, -1.68]}, "list_of_orders": [{"order": "the ground state's order (spins opposed in all of the Co–Co pairs at 2.50 Å, none of the Co–Mn2 pairs at 2.50 Å and none of the Co–Mn1 pairs at 2.52 Å)", "energy_meV_per_magnetic_atom": -203}, {"order": "spins opposed in none of the Co–Co pairs at 2.50 Å, none of the Co–Mn2 pairs at 2.50 Å and 1/3 of the Co–Mn1 pairs at 2.52 Å", "energy_meV_per_magnetic_atom": -64}, {"order": "spins opposed in none of the Co–Co pairs at 2.50 Å, all of the Co–Mn2 pairs at 2.50 Å and 2/3 of the Co–Mn1 pairs at 2.52 Å", "energy_meV_per_magnetic_atom": -52}, {"order": "parallel spins", "energy_meV_per_magnetic_atom": 0}]}, "ground_state": {"method": "r²SCAN", "program": "dft", "energy_above_hull_meV_per_atom": 116}, "notes_on_the_results": {"notes": ["By their coarse meshes of k-points, the list's energies can be several meV off.", "The crystal's relaxation began in space group C2/c with 6 atoms in the primitive cell, and didn't keep that symmetry.", "The crystal lies 116 meV per atom above another structure of this formula, one from our own calculations in space group I4/mmm.", "Spins are opposed in all of the Co–Co pairs at 2.50 Å and in none of the Co–Mn2 pairs at 2.50 Å.", "This is the lowest state found from 70 collinear starts. The list's distances and energies, per Mn or Co atom, are from rougher runs with fewer k-points, on one structure close to the final one. With the two compared states relaxed and with the full k-points, this state lies 120 meV per Mn or Co atom below parallel spins. In the list, the lowest state with parallel spins has a net 8.7 μB per formula unit, and the compared run has 9.1. The list leaves out further states, from −7.5 up.", "Parallel spins gain 106 meV per Mn or Co atom by a distortion that changes the crystal's symmetry, to which an opposed order led, and the comparison allows for that."]}}